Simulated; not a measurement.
{"material": "amorphous Sn₀.₆Zr₀.₄O₂ on 4H-SiC", "family": "amorphous insulators on GaN and silicon carbide", "design": {"channel": "4H-SiC", "host": "Sn", "guest": "Zr", "share": 0.4, "nitrogen": 0}, "what": "one periodic stack of amorphous Sn₀.₆Zr₀.₄O₂ and 4H-SiC(0001), with two interfaces", "formula": "Sn20Zr13C120H24O78Si120", "method": "Quenched from the melt with the learned potential PET-MAD, and partly relaxed in r²SCAN with the channel's inner planes held. The barriers use this stack's line-up, HSE06 edges for the channel, and dielectric-dependent PBE0 edges for the vibrating glass. The channel is two mirrored halves, whose backs are capped with hydrogen and face each other across a gap.", "check_against_measurements": {"summary": "Barriers for holes were compared with 18 photoemission values from three groups, mostly of simple oxides on GaN. A change of insulator within one group's values was 0.63 eV off, against 1.03 eV for predicting no change, but among the metal oxides alone it was hardly better than predicting no change. Barriers for electrons failed the same check (1.6 eV off, no better than no change), and oxynitrides, the interface's own dipole and the other properties are unchecked.", "properties": {"barrier for holes": {"bar": "missed, with an error in a change of 0.63 eV, where 0.5 was allowed and predicting no change gives 1.03", "least_change_taken_as_resolved": "0.65 eV"}}, "failed": {"barrier for electrons": "an error in a change of 1.63 eV, against a bar of 0.50 and 1.60 for predicting no change"}}, "known_limit": "Against 12 measured cases on GaN and SiC, ten of this method's conduction edges were within about 0.8 eV, as often high as low. MgO's was about 3 eV too low, and that of an oxide of Al and Ti 1.5 eV too high. So a change in the barrier for electrons between insulators was no better than predicting none.", "caveats": ["By our own rule, a cell is partly crystallised if its cations' strongest Bragg peak is over half a perfect crystal's. Glassy ones have 0.15 to 0.4 of it, and some lie between.", "The hybrid's gaps of these glasses can miss those of real films by about 2 eV either way. Silica's is 9.9 eV against a measured 8.9 (Afanas'ev and Stesmans, 2000), and MgO's barriers on GaN are 2.3 eV for holes and 0.1 for electrons, against a measured 1.2 and 2.8 (Supardan and colleagues, 2019)."], "quench_ps": 13.8, "partly_crystallised": false, "strongest_bragg_peak_of_the_cations": 0.271, "barriers_ev": {"electrons": -0.834, "holes": 1.963}, "r2scan_gap_at_one_k_point_ev": 1.651, "largest_force_left_ev_angstrom": 2.255, "structure_from_learned_potential": {"lattice_angstrom": [[9.228, 5.328, 0.0], [-9.228, 5.328, 0.0], [0.0, 0.0, 45.628]], "sites_fractional": [["Si", 0.0001, 0.5023, 0.6021], ["Si", 0.1626, 0.8315, 0.601], ["Si", 0.999, 0.003, 0.6002], ["Si", 0.1643, 0.3337, 0.6015], ["Si", 0.3301, 0.6687, 0.6023], ["Si", 0.3317, 0.1704, 0.6013], ["Si", 0.5003, 0.5054, 0.6004], ["Si", 0.6649, 0.8365, 0.6008], ["Si", 0.4973, 0.0052, 0.6032], ["Si", 0.6677, 0.3363, 0.5992], ["Si", 0.8299, 0.6679, 0.6], ["Si", 0.8298, 0.1676, 0.6006], ["C", 0.1656, 0.6677, 0.5867], ["C", 0.3306, 0.0017, 0.588], ["C", 0.1657, 0.168, 0.5865], ["C", 0.332, 0.5025, 0.5875], ["C", 0.4978, 0.837, 0.5882], ["C", 0.4985, 0.3366, 0.5866], ["C", 0.6648, 0.6702, 0.5862], ["C", 0.8319, 0.0012, 0.5866], ["C", 0.6633, 0.167, 0.5866], ["C", 0.8347, 0.5033, 0.5866], ["C", 0.9982, 0.8352, 0.5865], ["C", 0.9981, 0.3349, 0.5873], ["Si", 0.1665, 0.6666, 0.5458], ["Si", 0.333, 0.0003, 0.5462], ["Si", 0.1666, 0.1668, 0.5456], ["Si", 0.3329, 0.5005, 0.5461], ["Si", 0.4993, 0.8342, 0.5464], ["Si", 0.4993, 0.3338, 0.5456], ["Si", 0.6662, 0.6673, 0.5453], ["Si", 0.8331, 0.0, 0.5455], ["Si", 0.6657, 0.1661, 0.5457], ["Si", 0.8342, 0.5007, 0.5456], ["Si", 0.9999, 0.8337, 0.5456], ["Si", 0.9997, 0.3338, 0.546], ["C", 0.1667, 0.5, 0.5317], ["C", 0.3333, 0.8333, 0.5317], ["C", 0.1667, 1.0, 0.5317], ["C", 0.3333, 0.3333, 0.5317], ["C", 0.5, 0.6667, 0.5317], ["C", 0.5, 0.1667, 0.5317], ["C", 0.6667, 0.5, 0.5317], ["C", 0.8333, 0.8333, 0.5317], ["C", 0.6667, 1.0, 0.5317], ["C", 0.8333, 0.3333, 0.5317], ["C", 0.0, 0.6667, 0.5317], ["C", 0.0, 0.1667, 0.5317], ["Si", 0.1667, 0.5, 0.4902], ["Si", 0.3333, 0.8333, 0.4902], ["Si", 0.1667, 1.0, 0.4902], ["Si", 0.3333, 0.3333, 0.4902], ["Si", 0.5, 0.6667, 0.4902], ["Si", 0.5, 0.1667, 0.4902], ["Si", 0.6667, 0.5, 0.4902], ["Si", 0.8333, 0.8333, 0.4902], ["Si", 0.6667, 1.0, 0.4902], ["Si", 0.8333, 0.3333, 0.4902], ["Si", 0.0, 0.6667, 0.4902], ["Si", 0.0, 0.1667, 0.4902], ["C", 0.1667, 0.6667, 0.4764], ["C", 0.3333, 0.0, 0.4764], ["C", 0.1667, 0.1667, 0.4764], ["C", 0.3333, 0.5, 0.4764], ["C", 0.5, 0.8333, 0.4764], ["C", 0.5, 0.3333, 0.4764], ["C", 0.6667, 0.6667, 0.4764], ["C", 0.8333, 0.0, 0.4764], ["C", 0.6667, 0.1667, 0.4764], ["C", 0.8333, 0.5, 0.4764], ["C", 0.0, 0.8333, 0.4764], ["C", 0.0, 0.3333, 0.4764], ["Si", 0.1667, 0.6667, 0.435], ["Si", 0.3333, 0.0, 0.435], ["Si", 0.1667, 0.1667, 0.435], ["Si", 0.3333, 0.5, 0.435], ["Si", 0.5, 0.8333, 0.435], ["Si", 0.5, 0.3333, 0.435], ["Si", 0.6667, 0.6667, 0.435], ["Si", 0.8333, 0.0, 0.435], ["Si", 0.6667, 0.1667, 0.435], ["Si", 0.8333, 0.5, 0.435], ["Si", 0.0, 0.8333, 0.435], ["Si", 0.0, 0.3333, 0.435], ["C", 1.0, 0.5, 0.4214], ["C", 0.1667, 0.8333, 0.4214], ["C", 0.0, 0.0, 0.4214], ["C", 0.1667, 0.3333, 0.4214], ["C", 0.3333, 0.6667, 0.4214], ["C", 0.3333, 0.1667, 0.4214], ["C", 0.5, 0.5, 0.4214], ["C", 0.6667, 0.8333, 0.4214], ["C", 0.5, 1.0, 0.4214], ["C", 0.6667, 0.3333, 0.4214], ["C", 0.8333, 0.6667, 0.4214], ["C", 0.8333, 0.1667, 0.4214], ["Si", 1.0, 0.5, 0.3799], ["Si", 0.1667, 0.8333, 0.3799], ["Si", 0.0, 0.0, 0.3799], ["Si", 0.1667, 0.3333, 0.3799], ["Si", 0.3333, 0.6667, 0.3799], ["Si", 0.3333, 0.1667, 0.3799], ["Si", 0.5, 0.5, 0.3799], ["Si", 0.6667, 0.8333, 0.3799], ["Si", 0.5, 1.0, 0.3799], ["Si", 0.6667, 0.3333, 0.3799], ["Si", 0.8333, 0.6667, 0.3799], ["Si", 0.8333, 0.1667, 0.3799], ["C", 0.1667, 0.6667, 0.3661], ["C", 0.3333, 0.0, 0.3661], ["C", 0.1667, 0.1667, 0.3661], ["C", 0.3333, 0.5, 0.3661], ["C", 0.5, 0.8333, 0.3661], ["C", 0.5, 0.3333, 0.3661], ["C", 0.6667, 0.6667, 0.3661], ["C", 0.8333, 0.0, 0.3661], ["C", 0.6667, 0.1667, 0.3661], ["C", 0.8333, 0.5, 0.3661], ["C", 0.0, 0.8333, 0.3661], ["C", 0.0, 0.3333, 0.3661], ["H", 0.1667, 0.6667, 0.3426], ["H", 0.3333, 0.0, 0.3426], ["H", 0.1667, 0.1667, 0.3426], ["H", 0.3333, 0.5, 0.3426], ["H", 0.5, 0.8333, 0.3426], ["H", 0.5, 0.3333, 0.3426], ["H", 0.6667, 0.6667, 0.3426], ["H", 0.8333, 0.0, 0.3426], ["H", 0.6667, 0.1667, 0.3426], ["H", 0.8333, 0.5, 0.3426], ["H", 0.0, 0.8333, 0.3426], ["H", 0.0, 0.3333, 0.3426], ["Si", 0.0016, 0.4973, 0.0003], ["Si", 0.1684, 0.8328, 0.9996], ["Si", 0.0055, 0.0014, 0.999], ["Si", 0.168, 0.3323, 1.0], ["Si", 0.3355, 0.6676, 0.9994], ["Si", 0.3377, 0.1663, 0.0007], ["Si", 0.5025, 0.5021, 0.9982], ["Si", 0.6672, 0.8329, 0.9979], ["Si", 0.5013, 0.9983, 0.0011], ["Si", 0.6686, 0.3319, 0.0006], ["Si", 0.8401, 0.6649, 0.9982], ["Si", 0.8358, 0.1655, 0.9986], ["C", 0.1675, 0.6658, 0.0136], ["C", 0.3334, 0.9986, 0.0145], ["C", 0.1708, 0.1679, 0.0141], ["C", 0.3349, 0.5, 0.0133], ["C", 0.5015, 0.8317, 0.0143], ["C", 0.5023, 0.335, 0.0136], ["C", 0.6712, 0.6667, 0.0123], ["C", 0.8355, 0.9992, 0.0126], ["C", 0.6698, 0.1656, 0.014], ["C", 0.836, 0.4983, 0.0141], ["C", 0.0025, 0.8335, 0.0135], ["C", 0.0014, 0.3317, 0.0138], ["Si", 0.1669, 0.6666, 0.0548], ["Si", 0.3328, 0.9994, 0.0553], ["Si", 0.1674, 0.1669, 0.055], ["Si", 0.3339, 0.5002, 0.0546], ["Si", 0.5004, 0.8328, 0.0549], ["Si", 0.5003, 0.3341, 0.0549], ["Si", 0.6677, 0.6669, 0.054], ["Si", 0.8333, 0.9995, 0.0542], ["Si", 0.6677, 0.1664, 0.055], ["Si", 0.8339, 0.5, 0.055], ["Si", 0.0001, 0.8333, 0.0546], ["Si", 1.0, 0.3329, 0.0549], ["C", 0.1667, 0.5, 0.0689], ["C", 0.3333, 0.8333, 0.0689], ["C", 0.1667, 1.0, 0.0689], ["C", 0.3333, 0.3333, 0.0689], ["C", 0.5, 0.6667, 0.0689], ["C", 0.5, 0.1667, 0.0689], ["C", 0.6667, 0.5, 0.0689], ["C", 0.8333, 0.8333, 0.0689], ["C", 0.6667, 1.0, 0.0689], ["C", 0.8333, 0.3333, 0.0689], ["C", 0.0, 0.6667, 0.0689], ["C", 0.0, 0.1667, 0.0689], ["Si", 0.1667, 0.5, 0.1104], ["Si", 0.3333, 0.8333, 0.1104], ["Si", 0.1667, 1.0, 0.1104], ["Si", 0.3333, 0.3333, 0.1104], ["Si", 0.5, 0.6667, 0.1104], ["Si", 0.5, 0.1667, 0.1104], ["Si", 0.6667, 0.5, 0.1104], ["Si", 0.8333, 0.8333, 0.1104], ["Si", 0.6667, 1.0, 0.1104], ["Si", 0.8333, 0.3333, 0.1104], ["Si", 0.0, 0.6667, 0.1104], ["Si", 0.0, 0.1667, 0.1104], ["C", 0.1667, 0.6667, 0.1242], ["C", 0.3333, 0.0, 0.1242], ["C", 0.1667, 0.1667, 0.1242], ["C", 0.3333, 0.5, 0.1242], ["C", 0.5, 0.8333, 0.1242], ["C", 0.5, 0.3333, 0.1242], ["C", 0.6667, 0.6667, 0.1242], ["C", 0.8333, 0.0, 0.1242], ["C", 0.6667, 0.1667, 0.1242], ["C", 0.8333, 0.5, 0.1242], ["C", 0.0, 0.8333, 0.1242], ["C", 0.0, 0.3333, 0.1242], ["Si", 0.1667, 0.6667, 0.1656], ["Si", 0.3333, 0.0, 0.1656], ["Si", 0.1667, 0.1667, 0.1656], ["Si", 0.3333, 0.5, 0.1656], ["Si", 0.5, 0.8333, 0.1656], ["Si", 0.5, 0.3333, 0.1656], ["Si", 0.6667, 0.6667, 0.1656], ["Si", 0.8333, 0.0, 0.1656], ["Si", 0.6667, 0.1667, 0.1656], ["Si", 0.8333, 0.5, 0.1656], ["Si", 0.0, 0.8333, 0.1656], ["Si", 0.0, 0.3333, 0.1656], ["C", 1.0, 0.5, 0.1792], ["C", 0.1667, 0.8333, 0.1792], ["C", 0.0, 0.0, 0.1792], ["C", 0.1667, 0.3333, 0.1792], ["C", 0.3333, 0.6667, 0.1792], ["C", 0.3333, 0.1667, 0.1792], ["C", 0.5, 0.5, 0.1792], ["C", 0.6667, 0.8333, 0.1792], ["C", 0.5, 1.0, 0.1792], ["C", 0.6667, 0.3333, 0.1792], ["C", 0.8333, 0.6667, 0.1792], ["C", 0.8333, 0.1667, 0.1792], ["Si", 1.0, 0.5, 0.2207], ["Si", 0.1667, 0.8333, 0.2207], ["Si", 0.0, 0.0, 0.2207], ["Si", 0.1667, 0.3333, 0.2207], ["Si", 0.3333, 0.6667, 0.2207], ["Si", 0.3333, 0.1667, 0.2207], ["Si", 0.5, 0.5, 0.2207], ["Si", 0.6667, 0.8333, 0.2207], ["Si", 0.5, 1.0, 0.2207], ["Si", 0.6667, 0.3333, 0.2207], ["Si", 0.8333, 0.6667, 0.2207], ["Si", 0.8333, 0.1667, 0.2207], ["C", 0.1667, 0.6667, 0.2346], ["C", 0.3333, 0.0, 0.2346], ["C", 0.1667, 0.1667, 0.2346], ["C", 0.3333, 0.5, 0.2346], ["C", 0.5, 0.8333, 0.2346], ["C", 0.5, 0.3333, 0.2346], ["C", 0.6667, 0.6667, 0.2346], ["C", 0.8333, 0.0, 0.2346], ["C", 0.6667, 0.1667, 0.2346], ["C", 0.8333, 0.5, 0.2346], ["C", 0.0, 0.8333, 0.2346], ["C", 0.0, 0.3333, 0.2346], ["H", 0.1667, 0.6667, 0.258], ["H", 0.3333, 0.0, 0.258], ["H", 0.1667, 0.1667, 0.258], ["H", 0.3333, 0.5, 0.258], ["H", 0.5, 0.8333, 0.258], ["H", 0.5, 0.3333, 0.258], ["H", 0.6667, 0.6667, 0.258], ["H", 0.8333, 0.0, 0.258], ["H", 0.6667, 0.1667, 0.258], ["H", 0.8333, 0.5, 0.258], ["H", 0.0, 0.8333, 0.258], ["H", 0.0, 0.3333, 0.258], ["O", 0.3448, 0.1666, 0.9645], ["O", 0.7068, 0.4157, 0.9071], ["O", 0.9679, 0.0338, 0.8495], ["Sn", 0.4904, 0.5515, 0.7846], ["Zr", 0.61, 0.6745, 0.6721], ["Zr", 0.1633, 0.6336, 0.6678], ["O", 0.108, 0.2539, 0.7937], ["O", 0.1864, 0.7522, 0.7454], ["Sn", 0.8548, 0.3769, 0.8744], ["Sn", 0.938, 0.6673, 0.8331], ["Zr", 0.1555, 0.1882, 0.6697], ["O", 0.8121, 0.8395, 0.6824], ["O", 0.006, 0.4906, 0.9638], ["O", 0.4975, 0.8507, 0.9171], ["O", 0.5158, 0.5183, 0.6365], ["O", 0.6485, 0.7121, 0.9098], ["O", 0.8947, 0.9778, 0.9094], ["O", 0.3213, 0.6678, 0.6378], ["O", 0.5989, 0.0514, 0.7964], ["Zr", 0.9823, 0.817, 0.6631], ["Sn", 0.5256, 0.9454, 0.8359], ["O", 0.9257, 0.7066, 0.904], ["O", 0.4619, 0.0825, 0.8482], ["Sn", 0.6417, 0.4105, 0.7273], ["Sn", 0.3195, 0.4374, 0.7209], ["Sn", 0.8063, 0.0181, 0.6652], ["O", 0.6649, 0.3405, 0.6343], ["O", 0.3354, 0.6702, 0.9639], ["O", 0.4765, 0.4245, 0.7439], ["O", 0.8429, 0.17, 0.9629], ["O", 0.1842, 0.0079, 0.9118], ["O", 0.248, 0.2151, 0.8479], ["Sn", 0.7816, 0.8702, 0.8317], ["Zr", 0.7163, 0.9772, 0.907], ["Sn", 0.7071, 0.5872, 0.8879], ["O", 0.3185, 0.8264, 0.6911], ["O", 0.3327, 0.5545, 0.9047], ["O", 0.0256, 0.9356, 0.7471], ["Zr", 0.4886, 0.0265, 0.6832], ["O", 0.679, 0.947, 0.8627], ["Sn", 0.1812, 0.1597, 0.9379], ["O", 0.6531, 0.8302, 0.9628], ["O", 0.8088, 0.2025, 0.9047], ["O", 0.1447, 0.8161, 0.6365], ["O", 0.198, 0.5324, 0.701], ["O", 0.1104, 0.2563, 0.9094], ["O", 0.5198, 0.4959, 0.8665], ["O", 0.156, 0.3201, 0.964], ["O", 0.8078, 0.5867, 0.7425], ["O", 0.3532, 0.7711, 0.8502], ["O", 0.6402, 0.2715, 0.7555], ["Zr", 0.3381, 0.7216, 0.7305], ["O", 0.0114, 0.7222, 0.7937], ["O", 0.0366, 0.5728, 0.8542], ["O", 0.6562, 0.7364, 0.7604], ["O", 0.3707, 0.0477, 0.7264], ["O", 0.1629, 0.3206, 0.6363], ["O", 0.8273, 0.0853, 0.7457], ["O", 0.1724, 0.8252, 0.9635], ["Sn", 0.5396, 0.2829, 0.9326], ["O", 0.026, 0.0128, 0.9641], ["O", 0.8622, 0.6588, 0.9634], ["O", 0.833, 0.7648, 0.8618], ["O", 0.3374, 0.1874, 0.6373], ["Zr", 0.8661, 0.7483, 0.7696], ["Sn", 0.9868, 0.3123, 0.9342], ["O", 0.665, 0.8382, 0.6369], ["O", 0.7717, 0.49, 0.8539], ["O", 0.6488, 0.5213, 0.6881], ["Zr", 0.5217, 0.345, 0.6608], ["Zr", 0.3617, 0.9218, 0.9314], ["O", 0.8146, 0.1565, 0.6355], ["O", 0.0065, 0.4761, 0.908], ["O", 0.3508, 0.3485, 0.6844], ["O", 0.8246, 0.6758, 0.6353], ["Sn", 0.4862, 0.665, 0.9372], ["O", 0.3093, 0.0567, 0.79], ["O", 0.4743, 0.6514, 0.7024], ["O", 0.1429, 0.9979, 0.6844], ["O", 0.1983, 0.7427, 0.9107], ["O", 0.5739, 0.2477, 0.6928], ["O", 0.486, 0.1042, 0.9119], ["O", 0.3289, 0.5619, 0.7559], ["O", 0.5006, 0.9095, 0.7485], ["Sn", 0.4768, 0.0831, 0.7658], ["O", 0.4982, 0.5066, 0.9626], ["O", 0.977, 0.1632, 0.6851], ["O", 0.8723, 0.9596, 0.7912], ["O", 0.3797, 0.3083, 0.9171], ["Sn", 0.0187, 0.1243, 0.7595], ["O", 0.1121, 0.8798, 0.8503], ["Zr", 0.1622, 0.8944, 0.7224], ["Sn", 0.0131, 0.653, 0.9365], ["Sn", 0.6778, 0.9322, 0.7709], ["O", 0.592, 0.8214, 0.8118], ["O", 0.999, 0.0051, 0.6365], ["Sn", 0.0534, 0.2404, 0.8352], ["O", 0.1897, 0.4289, 0.8556], ["O", 0.0119, 0.5103, 0.6374], ["O", 0.1645, 0.2349, 0.7287], ["O", 0.4894, 0.0162, 0.6389], ["O", 0.6721, 0.3332, 0.9654], ["O", 0.879, 0.2601, 0.8431], ["O", 0.4911, 0.0005, 0.9665], ["Sn", 0.2808, 0.0593, 0.8328], ["Sn", 0.0101, 0.9154, 0.8861], ["O", 0.0371, 0.7123, 0.6911], ["Zr", 0.2209, 0.6255, 0.8767], ["Zr", 0.3269, 0.3844, 0.8805], ["O", 0.6373, 0.982, 0.689], ["O", 0.7689, 0.6892, 0.811]]}, "structure_after_r2scan": {"lattice_angstrom": [[9.228, 5.328, 0.0], [-9.228, 5.328, 0.0], [0.0, 0.0, 45.628]], "sites_fractional": [["Si", 0.9996, 0.5011, 0.6015], ["Si", 0.163, 0.8307, 0.6006], ["Si", 0.9984, 0.0022, 0.5995], ["Si", 0.1641, 0.3339, 0.6008], ["Si", 0.3305, 0.6686, 0.6019], ["Si", 0.3315, 0.1697, 0.6008], ["Si", 0.5001, 0.5054, 0.6001], ["Si", 0.6647, 0.8359, 0.6003], ["Si", 0.4978, 0.0041, 0.6023], ["Si", 0.6674, 0.3351, 0.5994], ["Si", 0.8289, 0.6665, 0.5998], ["Si", 0.8301, 0.1672, 0.6004], ["C", 0.1656, 0.6671, 0.5868], ["C", 0.3305, 0.0011, 0.5882], ["C", 0.1656, 0.1678, 0.5867], ["C", 0.3321, 0.5024, 0.5878], ["C", 0.4977, 0.8362, 0.5882], ["C", 0.4987, 0.3363, 0.587], ["C", 0.6646, 0.6696, 0.5864], ["C", 0.8316, 0.0009, 0.5867], ["C", 0.6639, 0.1669, 0.5868], ["C", 0.8337, 0.502, 0.587], ["C", 0.998, 0.8342, 0.587], ["C", 0.9978, 0.3342, 0.5873], ["Si", 0.1665, 0.6665, 0.5456], ["Si", 0.3329, 0.0001, 0.546], ["Si", 0.1666, 0.1667, 0.5454], ["Si", 0.333, 0.5006, 0.5458], ["Si", 0.4993, 0.834, 0.5461], ["Si", 0.4994, 0.3338, 0.5455], ["Si", 0.6662, 0.6672, 0.5452], ["Si", 0.8329, 1.0, 0.5453], ["Si", 0.6659, 0.1662, 0.5455], ["Si", 0.8339, 0.5004, 0.5455], ["Si", 0.9998, 0.8334, 0.5454], ["Si", 0.9995, 0.3336, 0.5458], ["C", 0.1667, 0.5, 0.5317], ["C", 0.3333, 0.8333, 0.5317], ["C", 0.1667, 1.0, 0.5317], ["C", 0.3333, 0.3333, 0.5317], ["C", 0.5, 0.6667, 0.5317], ["C", 0.5, 0.1667, 0.5317], ["C", 0.6667, 0.5, 0.5317], ["C", 0.8333, 0.8333, 0.5317], ["C", 0.6667, 1.0, 0.5317], ["C", 0.8333, 0.3333, 0.5317], ["C", 0.0, 0.6667, 0.5317], ["C", 0.0, 0.1667, 0.5317], ["Si", 0.1667, 0.5, 0.4902], ["Si", 0.3333, 0.8333, 0.4902], ["Si", 0.1667, 1.0, 0.4902], ["Si", 0.3333, 0.3333, 0.4902], ["Si", 0.5, 0.6667, 0.4902], ["Si", 0.5, 0.1667, 0.4902], ["Si", 0.6667, 0.5, 0.4902], ["Si", 0.8333, 0.8333, 0.4902], ["Si", 0.6667, 1.0, 0.4902], ["Si", 0.8333, 0.3333, 0.4902], ["Si", 0.0, 0.6667, 0.4902], ["Si", 0.0, 0.1667, 0.4902], ["C", 0.1667, 0.6667, 0.4764], ["C", 0.3333, 0.0, 0.4764], ["C", 0.1667, 0.1667, 0.4764], ["C", 0.3333, 0.5, 0.4764], ["C", 0.5, 0.8333, 0.4764], ["C", 0.5, 0.3333, 0.4764], ["C", 0.6667, 0.6667, 0.4764], ["C", 0.8333, 0.0, 0.4764], ["C", 0.6667, 0.1667, 0.4764], ["C", 0.8333, 0.5, 0.4764], ["C", 0.0, 0.8333, 0.4764], ["C", 0.0, 0.3333, 0.4764], ["Si", 0.1667, 0.6667, 0.435], ["Si", 0.3333, 0.0, 0.435], ["Si", 0.1667, 0.1667, 0.435], ["Si", 0.3333, 0.5, 0.435], ["Si", 0.5, 0.8333, 0.435], ["Si", 0.5, 0.3333, 0.435], ["Si", 0.6667, 0.6667, 0.435], ["Si", 0.8333, 0.0, 0.435], ["Si", 0.6667, 0.1667, 0.435], ["Si", 0.8333, 0.5, 0.435], ["Si", 0.0, 0.8333, 0.435], ["Si", 0.0, 0.3333, 0.435], ["C", 1.0, 0.5, 0.4214], ["C", 0.1667, 0.8333, 0.4214], ["C", 0.0, 0.0, 0.4214], ["C", 0.1667, 0.3333, 0.4214], ["C", 0.3333, 0.6667, 0.4214], ["C", 0.3333, 0.1667, 0.4214], ["C", 0.5, 0.5, 0.4214], ["C", 0.6667, 0.8333, 0.4214], ["C", 0.5, 1.0, 0.4214], ["C", 0.6667, 0.3333, 0.4214], ["C", 0.8333, 0.6667, 0.4214], ["C", 0.8333, 0.1667, 0.4214], ["Si", 1.0, 0.5, 0.3799], ["Si", 0.1667, 0.8333, 0.3799], ["Si", 0.0, 0.0, 0.3799], ["Si", 0.1667, 0.3333, 0.3799], ["Si", 0.3333, 0.6667, 0.3799], ["Si", 0.3333, 0.1667, 0.3799], ["Si", 0.5, 0.5, 0.3799], ["Si", 0.6667, 0.8333, 0.3799], ["Si", 0.5, 1.0, 0.3799], ["Si", 0.6667, 0.3333, 0.3799], ["Si", 0.8333, 0.6667, 0.3799], ["Si", 0.8333, 0.1667, 0.3799], ["C", 0.1667, 0.6667, 0.3661], ["C", 0.3333, 0.0, 0.3661], ["C", 0.1667, 0.1667, 0.3661], ["C", 0.3333, 0.5, 0.3661], ["C", 0.5, 0.8333, 0.3661], ["C", 0.5, 0.3333, 0.3661], ["C", 0.6667, 0.6667, 0.3661], ["C", 0.8333, 0.0, 0.3661], ["C", 0.6667, 0.1667, 0.3661], ["C", 0.8333, 0.5, 0.3661], ["C", 0.0, 0.8333, 0.3661], ["C", 0.0, 0.3333, 0.3661], ["H", 0.1667, 0.6667, 0.3426], ["H", 0.3333, 0.0, 0.3426], ["H", 0.1667, 0.1667, 0.3426], ["H", 0.3333, 0.5, 0.3426], ["H", 0.5, 0.8333, 0.3426], ["H", 0.5, 0.3333, 0.3426], ["H", 0.6667, 0.6667, 0.3426], ["H", 0.8333, 0.0, 0.3426], ["H", 0.6667, 0.1667, 0.3426], ["H", 0.8333, 0.5, 0.3426], ["H", 0.0, 0.8333, 0.3426], ["H", 0.0, 0.3333, 0.3426], ["Si", 0.0001, 0.4952, 0.0003], ["Si", 0.1672, 0.8302, 0.9998], ["Si", 0.0028, 0.9988, 0.9995], ["Si", 0.1669, 0.3305, 0.0002], ["Si", 0.335, 0.6664, 0.9995], ["Si", 0.3357, 0.1635, 0.0012], ["Si", 0.4997, 0.4978, 0.9991], ["Si", 0.6669, 0.8314, 0.9982], ["Si", 0.5019, 0.9974, 0.0013], ["Si", 0.6672, 0.3303, 0.0004], ["Si", 0.8387, 0.6633, 0.9981], ["Si", 0.833, 0.1606, 0.9992], ["C", 0.1667, 0.6635, 0.0132], ["C", 0.3334, 0.9963, 0.014], ["C", 0.1692, 0.1656, 0.0138], ["C", 0.3332, 0.4986, 0.0132], ["C", 0.5016, 0.8305, 0.0139], ["C", 0.501, 0.3321, 0.0136], ["C", 0.6697, 0.6649, 0.0117], ["C", 0.8337, 0.9962, 0.0128], ["C", 0.6693, 0.1646, 0.0137], ["C", 0.8348, 0.4969, 0.0135], ["C", 0.0016, 0.8316, 0.0131], ["C", 0.9992, 0.3289, 0.0131], ["Si", 0.1666, 0.6661, 0.0549], ["Si", 0.3327, 0.9989, 0.0553], ["Si", 0.1672, 0.1666, 0.0552], ["Si", 0.3333, 0.4999, 0.0548], ["Si", 0.5005, 0.8325, 0.055], ["Si", 0.5001, 0.3334, 0.0551], ["Si", 0.6676, 0.6666, 0.0541], ["Si", 0.8328, 0.9988, 0.0546], ["Si", 0.6676, 0.1663, 0.0551], ["Si", 0.8335, 0.4996, 0.0549], ["Si", 1.0, 0.8329, 0.0547], ["Si", 0.9994, 0.3323, 0.055], ["C", 0.1667, 0.5, 0.0689], ["C", 0.3333, 0.8333, 0.0689], ["C", 0.1667, 1.0, 0.0689], ["C", 0.3333, 0.3333, 0.0689], ["C", 0.5, 0.6667, 0.0689], ["C", 0.5, 0.1667, 0.0689], ["C", 0.6667, 0.5, 0.0689], ["C", 0.8333, 0.8333, 0.0689], ["C", 0.6667, 1.0, 0.0689], ["C", 0.8333, 0.3333, 0.0689], ["C", 0.0, 0.6667, 0.0689], ["C", 0.0, 0.1667, 0.0689], ["Si", 0.1667, 0.5, 0.1104], ["Si", 0.3333, 0.8333, 0.1104], ["Si", 0.1667, 1.0, 0.1104], ["Si", 0.3333, 0.3333, 0.1104], ["Si", 0.5, 0.6667, 0.1104], ["Si", 0.5, 0.1667, 0.1104], ["Si", 0.6667, 0.5, 0.1104], ["Si", 0.8333, 0.8333, 0.1104], ["Si", 0.6667, 1.0, 0.1104], ["Si", 0.8333, 0.3333, 0.1104], ["Si", 0.0, 0.6667, 0.1104], ["Si", 0.0, 0.1667, 0.1104], ["C", 0.1667, 0.6667, 0.1242], ["C", 0.3333, 0.0, 0.1242], ["C", 0.1667, 0.1667, 0.1242], ["C", 0.3333, 0.5, 0.1242], ["C", 0.5, 0.8333, 0.1242], ["C", 0.5, 0.3333, 0.1242], ["C", 0.6667, 0.6667, 0.1242], ["C", 0.8333, 0.0, 0.1242], ["C", 0.6667, 0.1667, 0.1242], ["C", 0.8333, 0.5, 0.1242], ["C", 0.0, 0.8333, 0.1242], ["C", 0.0, 0.3333, 0.1242], ["Si", 0.1667, 0.6667, 0.1656], ["Si", 0.3333, 0.0, 0.1656], ["Si", 0.1667, 0.1667, 0.1656], ["Si", 0.3333, 0.5, 0.1656], ["Si", 0.5, 0.8333, 0.1656], ["Si", 0.5, 0.3333, 0.1656], ["Si", 0.6667, 0.6667, 0.1656], ["Si", 0.8333, 0.0, 0.1656], ["Si", 0.6667, 0.1667, 0.1656], ["Si", 0.8333, 0.5, 0.1656], ["Si", 0.0, 0.8333, 0.1656], ["Si", 0.0, 0.3333, 0.1656], ["C", 1.0, 0.5, 0.1792], ["C", 0.1667, 0.8333, 0.1792], ["C", 0.0, 0.0, 0.1792], ["C", 0.1667, 0.3333, 0.1792], ["C", 0.3333, 0.6667, 0.1792], ["C", 0.3333, 0.1667, 0.1792], ["C", 0.5, 0.5, 0.1792], ["C", 0.6667, 0.8333, 0.1792], ["C", 0.5, 1.0, 0.1792], ["C", 0.6667, 0.3333, 0.1792], ["C", 0.8333, 0.6667, 0.1792], ["C", 0.8333, 0.1667, 0.1792], ["Si", 1.0, 0.5, 0.2207], ["Si", 0.1667, 0.8333, 0.2207], ["Si", 0.0, 0.0, 0.2207], ["Si", 0.1667, 0.3333, 0.2207], ["Si", 0.3333, 0.6667, 0.2207], ["Si", 0.3333, 0.1667, 0.2207], ["Si", 0.5, 0.5, 0.2207], ["Si", 0.6667, 0.8333, 0.2207], ["Si", 0.5, 1.0, 0.2207], ["Si", 0.6667, 0.3333, 0.2207], ["Si", 0.8333, 0.6667, 0.2207], ["Si", 0.8333, 0.1667, 0.2207], ["C", 0.1667, 0.6667, 0.2346], ["C", 0.3333, 0.0, 0.2346], ["C", 0.1667, 0.1667, 0.2346], ["C", 0.3333, 0.5, 0.2346], ["C", 0.5, 0.8333, 0.2346], ["C", 0.5, 0.3333, 0.2346], ["C", 0.6667, 0.6667, 0.2346], ["C", 0.8333, 0.0, 0.2346], ["C", 0.6667, 0.1667, 0.2346], ["C", 0.8333, 0.5, 0.2346], ["C", 0.0, 0.8333, 0.2346], ["C", 0.0, 0.3333, 0.2346], ["H", 0.1667, 0.6667, 0.258], ["H", 0.3333, 0.0, 0.258], ["H", 0.1667, 0.1667, 0.258], ["H", 0.3333, 0.5, 0.258], ["H", 0.5, 0.8333, 0.258], ["H", 0.5, 0.3333, 0.258], ["H", 0.6667, 0.6667, 0.258], ["H", 0.8333, 0.0, 0.258], ["H", 0.6667, 0.1667, 0.258], ["H", 0.8333, 0.5, 0.258], ["H", 0.0, 0.8333, 0.258], ["H", 0.0, 0.3333, 0.258], ["O", 0.339, 0.1586, 0.9646], ["O", 0.6874, 0.3818, 0.905], ["O", 0.9445, 0.001, 0.8499], ["Sn", 0.5204, 0.6128, 0.7759], ["Zr", 0.6074, 0.6771, 0.6716], ["Zr", 0.1613, 0.6372, 0.6659], ["O", 0.0999, 0.2334, 0.7985], ["O", 0.1809, 0.7597, 0.7467], ["Sn", 0.8373, 0.3484, 0.8764], ["Sn", 0.9461, 0.6527, 0.8384], ["Zr", 0.157, 0.1889, 0.6672], ["O", 0.8112, 0.8363, 0.6824], ["O", 0.0028, 0.487, 0.9632], ["O", 0.4979, 0.8315, 0.9162], ["O", 0.514, 0.5175, 0.6371], ["O", 0.637, 0.665, 0.9117], ["O", 0.8542, 0.948, 0.9078], ["O", 0.3223, 0.6695, 0.6381], ["O", 0.5884, 0.0474, 0.7975], ["Zr", 0.9807, 0.8153, 0.6618], ["Sn", 0.5029, 0.9223, 0.8351], ["O", 0.9122, 0.6868, 0.901], ["O", 0.4505, 0.0644, 0.8497], ["Sn", 0.6322, 0.408, 0.7274], ["Sn", 0.3157, 0.4453, 0.7203], ["Sn", 0.8108, 0.0176, 0.6643], ["O", 0.6625, 0.3368, 0.635], ["O", 0.3403, 0.6748, 0.9632], ["O", 0.4825, 0.4497, 0.7465], ["O", 0.8371, 0.1533, 0.9623], ["O", 0.1525, 0.9919, 0.9109], ["O", 0.226, 0.1876, 0.8512], ["Sn", 0.7461, 0.8379, 0.8303], ["Zr", 0.7157, 0.979, 0.9226], ["Sn", 0.6884, 0.5536, 0.8856], ["O", 0.3193, 0.8371, 0.6923], ["O", 0.324, 0.5369, 0.9051], ["O", 0.0188, 0.9394, 0.7484], ["Zr", 0.4958, 0.0301, 0.6814], ["O", 0.6519, 0.9095, 0.8578], ["Sn", 0.1743, 0.1477, 0.9385], ["O", 0.6567, 0.8321, 0.9619], ["O", 0.8008, 0.1909, 0.9082], ["O", 0.1463, 0.8131, 0.6368], ["O", 0.1953, 0.5414, 0.7031], ["O", 0.0952, 0.2375, 0.91], ["O", 0.5047, 0.4725, 0.8629], ["O", 0.1545, 0.3182, 0.9637], ["O", 0.8011, 0.5854, 0.7425], ["O", 0.3282, 0.7491, 0.8486], ["O", 0.6225, 0.2758, 0.7582], ["Zr", 0.3286, 0.7302, 0.73], ["O", 0.9666, 0.7216, 0.799], ["O", 0.0311, 0.5411, 0.8531], ["O", 0.6709, 0.773, 0.7513], ["O", 0.3559, 0.0581, 0.7295], ["O", 0.1634, 0.3241, 0.6361], ["O", 0.8396, 0.1153, 0.7496], ["O", 0.1707, 0.8207, 0.9632], ["Sn", 0.5273, 0.2571, 0.9336], ["O", 0.0139, 0.0088, 0.9641], ["O", 0.8596, 0.6584, 0.9627], ["O", 0.8106, 0.73, 0.8564], ["O", 0.3362, 0.1867, 0.6375], ["Zr", 0.8551, 0.749, 0.768], ["Sn", 0.9897, 0.312, 0.9358], ["O", 0.666, 0.8375, 0.637], ["O", 0.7673, 0.4685, 0.8531], ["O", 0.6401, 0.5195, 0.6891], ["Zr", 0.5203, 0.3464, 0.6599], ["Zr", 0.3598, 0.8931, 0.9334], ["O", 0.8188, 0.158, 0.6358], ["O", 0.9982, 0.4638, 0.9074], ["O", 0.3446, 0.3422, 0.6863], ["O", 0.8224, 0.6713, 0.6356], ["Sn", 0.4807, 0.644, 0.9373], ["O", 0.2961, 0.0422, 0.7933], ["O", 0.4689, 0.6498, 0.7029], ["O", 0.1427, 0.999, 0.684], ["O", 0.1885, 0.7281, 0.9108], ["O", 0.5689, 0.2476, 0.6937], ["O", 0.4642, 0.0762, 0.9128], ["O", 0.3344, 0.5764, 0.7586], ["O", 0.4981, 0.922, 0.747], ["Sn", 0.4627, 0.0829, 0.7674], ["O", 0.4891, 0.4946, 0.9633], ["O", 0.9812, 0.1546, 0.6862], ["O", 0.8448, 0.9424, 0.7931], ["O", 0.3737, 0.2914, 0.9168], ["Sn", 0.0224, 0.13, 0.7616], ["O", 0.1035, 0.8581, 0.8533], ["Zr", 0.1574, 0.9021, 0.7216], ["Sn", 0.0054, 0.6506, 0.9364], ["Sn", 0.6769, 0.9533, 0.7695], ["O", 0.5492, 0.7892, 0.8038], ["O", 0.9976, 0.0035, 0.6364], ["Sn", 0.0346, 0.2123, 0.8393], ["O", 0.1746, 0.4048, 0.8579], ["O", 0.0118, 0.5102, 0.6374], ["O", 0.1728, 0.2519, 0.7341], ["O", 0.4919, 0.0139, 0.6386], ["O", 0.6688, 0.3296, 0.9648], ["O", 0.8604, 0.2311, 0.8457], ["O", 0.5011, 0.999, 0.966], ["Sn", 0.2676, 0.04, 0.8359], ["Sn", 0.9815, 0.8977, 0.8853], ["O", 0.0371, 0.7152, 0.6909], ["Zr", 0.2113, 0.6057, 0.8779], ["Zr", 0.3184, 0.3662, 0.881], ["O", 0.6428, 0.9836, 0.6889], ["O", 0.6816, 0.6401, 0.8019]]}, "definitions": "The barrier for holes is the channel's valence edge less the insulator's, and that for electrons is the insulator's conduction edge less the channel's. By our own rule, the glass's valence edge passes over one filled level for every 20 anions, which in oxides usually puts it 0.2 to 0.7 eV under the highest, and with nitrogen can put it further. Its conduction edge passes over up to as many empty levels that are spread over fewer than ten atoms.", "run_times": ["r²SCAN and HSE06 on the channel's crystal (8 atoms): 8 s on 16 vCPUs (Intel Xeon).", "melt, quench and vibrations of the glass with PET-MAD, 6 runs (105 atoms): 2,007 to 2,516 s each on 4 vCPUs (AMD EPYC).", "r²SCAN relaxation of the glass in the DFT code, 6 runs (105 atoms): 172 to 466 s each on 16 vCPUs (AMD EPYC, Intel Xeon).", "levels of the glass in the DFT code, once with HSE06 and twice with dielectric-dependent PBE0, 6 runs (105 atoms): 337 to 797 s each on 16 vCPUs (AMD EPYC, Intel Xeon).", "melt and quench of the insulator on the channel with PET-MAD, 10 runs (279 atoms): 1,041 to 1,678 s each on 16 vCPUs (AMD EPYC).", "r²SCAN relaxation of the stack in the DFT code, 10 runs (375 atoms): 223 to 740 s each on 16 vCPUs (Intel Xeon)."]}